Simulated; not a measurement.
{"formula": "SrCoRuO6", "space_group": "P312", "property": "piezoelectric response", "method": {"name": "r²SCAN+U (U = 2.3 eV on Co), from the Berry phases and stresses of strained cells, the Born charges and the vibrations at Γ, at 0 K, with those charges from Berry phases, and with the electronic permittivity in HSE06, in its magnetic order", "program": "dft", "known_error": "In our tests of r²SCAN on three crystals like wurtzite, d₃₃ was 2 to 20% from the measured one, and a soft crystal's coefficients, or those whose electrons' and atoms' parts largely cancel, can be much further off; none of those tests was on a magnet."}, "notes": ["Perturbation theory here doesn't take r²SCAN with spin, so the electronic permittivity, on which k² and g rest in part, is HSE06's. In our tests HSE06's electronic permittivity was 5% below the measured one in MnO, and 7 to 25% below PBEsol+U's in four oxides.", "The coefficients are the independent ones of one domain, in Voigt's notation, with x along a and y in the plane of a and b. e is for a held strain, and d for a free crystal. Both change sign in the inverted crystal.", "The remaining notes are on the crystal's structure and ground state.", "r²SCAN+U can choose the wrong magnetic order, or give one to a crystal that really has none."], "caution": "Some of these results are doubtful; see the notes after them.", "structure": {"cell": {"a": 5.022, "c": 5.294}, "sites": [["Sr", "1a", 0, 0, 0], ["Co", "1d", "1/3", "2/3", 0.5], ["Ru", "1f", "2/3", "1/3", 0.5], ["O", "6l", 0.0028, 0.3909, 0.698]], "relaxed_in": "r²SCAN+U (U = 2.3 eV on Co)", "starting_structure": "a calculated one from the Alexandria database"}, "values": {"largest_longitudinal_e_C_per_m2": 0.32, "largest_longitudinal_d_pC_per_N": 4.1, "largest_shear_d_pC_per_N": 9.6, "size_of_hydrostatic_d_pC_per_N": 0.0, "largest_longitudinal_g_mV_m_per_N": 29.5, "largest_thickness_coupling_k2_percent": 0.3, "largest_shear_thickness_coupling_k2_percent": 1.9, "largest_clamped_film_e31f_C_per_m2": 0.54, "largest_harvesting_figure_GPa": 2.1, "e_C_per_m2": {"e14": -0.13, "e22": -0.32}, "d_pC_per_N": {"d14": -7.4, "d22": -4.1}, "elastic_constants_GPa": {"C11": 234, "C12": 123, "C13": 59.5, "C33": 113, "C44": 39.0, "C15": -18.8}}, "ground_state": {"method": "r²SCAN+U", "program": "dft", "energy_above_hull_meV_per_atom": 50, "magnetic_order": "antiferromagnetic"}, "notes_on_the_results": {"notes": ["Those differ slightly, which adds to the error of any difference between the runs, and can by itself fail a check.", "The longitudinal e is largest in size along the lattice's [1 −1 0], at −0.32 C/m². Of that, +0.22 comes from the electrons with the atoms held, and −0.54 from the atoms' shifts, to which the vibration at 642 cm⁻¹ (91% O, by kinetic energy) gives −0.28.", "A plate's most nearly longitudinal thickness vibration has a coupling k² of up to 0.3%, with the plate's normal along the lattice's [1 −1 0]. Along it, the static permittivity with the cell held is 15.4, and the stiffness against stretching is 234 GPa. A shear thickness vibration's k² is up to 1.9%, with the normal along (x, y, z) = (−0.89, 0.00, 0.46). Its motion is along (x, y, z) = (0.00, 1.00, 0.00), with an e of 0.30 C/m² in size and a stiffness at zero field of 36.4 GPa. The static permittivity along that normal is 14.5.", "In a film that its substrate holds in the plane, the transverse coefficient e₃₁,f, which is the charge on its faces for a stretch in the plane, is up to 0.54 C/m² in size, with the film's normal along the lattice's [1 −1 0]. With that normal, e₃₁,f is +0.54 C/m² for a stretch along (x, y, z) = (0.47, 0.82, −0.33), against +0.03 for one across that. Of the +0.54, −0.54 comes from the electrons with the atoms held, and +1.08 from the atoms' shifts, to which the vibration at 642 cm⁻¹ (91% O, by kinetic energy) gives +0.59. The harvesting figure e₃₁,f²/ε is up to 2.1 GPa, with the normal along the lattice's [1 −1 0], where the film's relative permittivity is 15.4.", "In size, the largest longitudinal d is 4.1 pC/N, along the lattice's [1 −1 0]. The largest voltage coefficient g of a plate with electrodes on its faces, which is d over the free crystal's permittivity, both along its normal, is 29.5 mV m/N, along the lattice's [1 −1 0]. The largest shear coefficient of any cut is 9.6 pC/N in size, with the field along (x, y, z) = (−0.93, 0.00, 0.36), and the shear in a plane that contains the field. The crystal isn't polar, so an equal pressure on all sides gives no polarisation.", "For comparison, the crystal was relaxed again and calculated wholly in PBEsol, with a U of 3.32 eV on Co and 3.5 eV on Ru. Its volume there is 1.2% smaller. Its gap on the k-mesh is then 0.20 eV. That gives a largest longitudinal e of 0.41 C/m² and d of 5.3 pC/N. That relaxation, and any run in PBEsol with phonons or Berry phases, count in this record's times, but not in its values.", "The remaining notes are on the crystal's structure and ground state.", "The crystal has moments on Ru, which has no U, and in our tests on such compounds the gap in r²SCAN+U was typically a third of HSE06's.", "The ground state leaves out spin–orbit coupling, which is strong on Ru, and can change or remove the moments, and with them the order and any gap."]}, "run_times": {"this_property": ["r²SCAN+U finite-difference Γ-point phonons with their ground state (18 atoms, 256 k-points, spin-polarised): 11 min on 16 vCPUs (Intel Xeon).", "r²SCAN+U single point with Berry-phase polarisation, 15 runs (18 atoms, spin-polarised): from 22 s (405 k-points) to 1.8 min (256 k-points) on 16 vCPUs, summing to 15 min.", "HSE06 single point (18 atoms, 48 k-points, spin-polarised): 4.0 min on 16 vCPUs (Intel Xeon).", "HSE06 DFPT permittivity and Born charges with their ground state (18 atoms, 48 k-points, further k-points of its own for the field's response, spin-polarised): 4.5 min on 32 vCPUs (AMD EPYC).", "PBEsol+U single point, 13 runs (18 atoms, spin-polarised): from 9 s (32 k-points, light settings) to 27 s (48 k-points) on 4 vCPUs (AMD EPYC), summing to 3.5 min.", "PBEsol+U search for the lowest filling of the orbitals, 2 runs (18 atoms, 12 k-points, spin-polarised, light settings): 6 to 53 s each on 4 vCPUs (AMD EPYC).", "PBEsol+U relaxation (18 atoms, 108 k-points, spin-polarised, 6 steps): 16 s on 16 vCPUs (AMD EPYC).", "PBEsol+U single point with band energies, 3 runs (18 atoms, 256 k-points, spin-polarised): from 13 s (bands at 19 k-points) to 25 s (bands at 88 k-points) on 16 vCPUs (AMD EPYC), summing to 59 s.", "PBEsol+U DFPT Γ-point phonons, permittivity and Born charges with their ground state (18 atoms, 256 k-points, further k-points of its own for the field's response, spin-polarised): 3.9 min on 16 vCPUs (Intel Xeon).", "PBEsol+U single point with Berry-phase polarisation, 3 runs (18 atoms, 405 k-points, spin-polarised): 17 to 46 s each on 16 vCPUs, summing to 80 s.", "PBEsol+U single point with Berry-phase polarisation, 2 runs (18 atoms, 405 k-points, spin-polarised): 1.8 to 3.9 min each on 16 vCPUs.", "Together these used 14 vCPU-hours."]}}